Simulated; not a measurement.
{"formula": "K2PbThS4", "space_group": "P2/m", "property": "spin–orbit splittings at the band edges", "method": {"name": "r²SCAN with spin–orbit coupling", "program": "dft", "known_error": "In our tests on 11 semiconductors with no atom heavier than tellurium, r²SCAN's split-off energies were typically 5% under the measured ones (in Carrier and Wei, arXiv:cond-mat/0403409), while its gaps are usually too narrow, and its spin splittings have had only one test against measurement (Sakano et al., arXiv:1205.3005)."}, "notes": ["The bands, and so the gap, were made self-consistent with spin–orbit coupling, with no atom moved.", "The crystal has an inversion, which with time reversal keeps every level twofold, so no band's spins are split.", "Coordinates of k are in the reciprocal axes of the conventional cell.", "The remaining notes are on the crystal's structure and ground state.", "The gap in r²SCAN+rVV10 is typically 20 to 30% too narrow, by our tests."], "structure": {"cell": {"a": 7.36, "b": 4.226, "c": 7.616, "beta": 108.26}, "sites": [["K", "1a", 0, 0, 0], ["K", "1e", 0.5, 0.5, 0], ["Pb", "1f", 0, 0.5, 0.5], ["Th", "1g", 0.5, 0, 0.5], ["S", "2m", 0.2592, 0, 0.714], ["S", "2n", 0.2786, 0.5, 0.2896]], "relaxed_in": "r²SCAN+rVV10", "starting_structure": "a calculated one from the Alexandria database"}, "values": {"r²SCAN_gap_without_the_coupling_eV": 2.16, "r²SCAN_gap_with_the_coupling_eV": 2.14, "valence_top_at": "zone-boundary point k = (0.5, 0, 0)", "conduction_bottom_at": "Γ", "valence_spin_splitting_meV": 0, "valence_spin_splitting_coefficient_α_eV_Å": 0, "conduction_spin_splitting_meV": 0, "conduction_spin_splitting_coefficient_α_eV_Å": 0}, "ground_state": {"method": "r²SCAN+rVV10", "program": "dft", "energy_above_hull_meV_per_atom": 4, "magnetic_order": "none"}, "notes_on_the_results": {"notes": ["Without the coupling, neither edge is a threefold level that lies clear of the other bands, so no split-off energy is given."]}, "run_times": {"this_property": ["r²SCAN single point, 2 runs (8 atoms): 9 s (48 k-points) and 15 s (168 k-points) on 4 vCPUs (Intel Xeon).", "r²SCAN single point with band energies, 2 runs (8 atoms, 48 k-points): 17 s (bands at 109 k-points) and 24 s (bands at 53 k-points) on 4 vCPUs (Intel Xeon).", "r²SCAN+SOC single point with band energies (8 atoms, 48 k-points, with a search for the band edges over many further k-points): 25 s on 16 vCPUs (Intel Xeon).", "Together these used 11 vCPU-minutes."]}}